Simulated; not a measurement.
{"formula": "Mg2Ge", "space_group": "Fm-3m", "property": "the elastic constants, and the bulk, shear and Young's moduli", "method": {"name": "small strains, starting from the crystal as relaxed in optB86b-vdW", "program": "VASP 6.6.1", "run_in": "optB86b-vdW", "as_run": ["VASP strained the relaxed crystal, in optB86b-vdW."], "in_general": "The cell is strained slightly along each independent direction, its atoms are relaxed, and the elastic constants are read from the stresses, in the ground state's own method and magnetic order. The moduli are Hill's means for a dense polycrystal at 0 K. They say how a perfect crystal gives at first, and nothing of when it yields or breaks. Our DFT code, VASP or ABINIT gives the forces and stresses, and our own scripts fit the constants to them. Outside our DFT code they also relax the atoms, and they correct VASP's stress for its cutoff."}, "notes": ["VASP strained the relaxed crystal, in optB86b-vdW."], "structure": {"cell": {"a": 6.376}, "sites": [["Mg", "8c", 0.25, 0.25, 0.25], ["Ge", "4a", 0, 0, 0]], "relaxed_in": "optB86b-vdW", "starting_structure": "a measured one from the Crystallography Open Database"}, "values": {"bulk_modulus_in_GPa": 52, "shear_modulus_in_GPa": 45, "Young's_modulus_in_GPa": 104}, "notes_on_the_results": {"notes": ["Elastic constants in GPa (atoms relaxed under strains of about 1%): C₁₁ = 113, C₁₂ = 22.1, C₄₄ = 44.0.", "A polycrystal, by Hill's mean: bulk modulus 52.3 GPa, shear modulus 44.5 GPa, Young's modulus 104 GPa, Poisson's ratio 0.17."]}, "run_times": {"this_calculation": ["The learned potential PET-OMat, finite-difference Hessian to precondition DFT's relaxation, 2 runs (3 atoms): 8 to 9 s each on 4 vCPUs (AMD EPYC).", "VASP, optB86b-vdW relaxation in a fixed cell for the elastic constants, 2 runs (3 atoms, 16×16×16 k-mesh, 2 steps): 3.3 min each on 16 vCPUs (AMD EPYC).", "Together these used 1.8 vCPU-hours."]}}